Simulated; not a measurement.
{"formula": "MnIrBr6", "space_group": "P-31m", "property": "magnetic ground state among collinear orders", "method": {"name": "r²SCAN+U+rVV10 (U = 1.7 eV on Mn)", "program": "The DFT code, and the DFT code for spin–orbit coupling, in r²SCAN's locally collinear form", "known_error": "On oxides and halides with a U in our tests, it told rightly whether a magnet has a net moment or is an antiferromagnet in 158 of 184, missed measured ordered moments by 0.3 μB on average, and gave an order to 10 of 11 that really have none. Its competing phases and elements may have used any of our builds. Put on one zero, their energies agreed within 0.13 meV per atom in nine of ten, but about one magnetic run in fifty ended in another state."}, "notes": ["The moments are spins alone, and a site's is that within a sphere whose radius is about 0.4 of its atom's shortest bond. That holds only a third to three quarters of a 4d or 5d ion's spin.", "The values with spin–orbit coupling rest on a further run, with no atom moved and the spins started along c. All the others leave it out.", "The polarisation is averaged over about 0.1 eV.", "The magnetic orders were compared without spin–orbit coupling, which is strong on Ir, and can change which is lowest."], "caution": "Some of these results are doubtful; see the notes after them.", "structure": {"cell": {"a": 6.393, "c": 6.301}, "sites": [["Mn", "1a", 0, 0, 0], ["Ir", "1b", 0, 0, 0.5], ["Br", "6k", 0.3142, 0, 0.267]], "relaxed_in": "r²SCAN+U+rVV10 (U = 1.7 eV on Mn)", "starting_structure": "a calculated one from the Alexandria database"}, "values": {"magnetic_order": "ferrimagnetic", "kind_of_order_is_decided_in_this_method": true, "net_moment_μB_per_formula_unit": 4.0, "magnetisation_T": 0.21, "site_moments_μB": {"Mn": 4.36, "Ir": -0.3, "Br": -0.03}, "spin_polarisation_at_fermi_level_percent": 100, "whole_band_gap_of_the_insulating_spin_eV": 2.36, "with_spin_orbit": {"sizes_of_spin_moments_μB": {"Mn": 4.39, "Ir": 0.28}, "net_spin_moment_μB_per_formula_unit": 4.16}, "without_it_on_the_same_k_points": {"sizes_of_spin_moments_μB": {"Mn": 4.36, "Ir": 0.3}, "net_spin_moment_μB_per_formula_unit": 4.0}, "list_of_orders": [{"order": "parallel spins on Mn with Ir opposed", "energy_meV_per_magnetic_atom": 0}, {"order": "spins opposed in none of the Mn–Mn pairs at 6.30 Å and 1/3 at 6.39 Å", "energy_meV_per_magnetic_atom": 16.1}, {"order": "spins opposed in none of the Mn–Mn pairs at 6.30 Å and 2/3 at 6.39 Å", "energy_meV_per_magnetic_atom": 16.5}, {"order": "spins opposed in all of the Mn–Mn pairs at 6.30 Å and 2/3 at 6.39 Å", "energy_meV_per_magnetic_atom": 48}]}, "ground_state": {"method": "r²SCAN+U+rVV10", "program": "The DFT code, and the DFT code for spin–orbit coupling, in r²SCAN's locally collinear form", "energy_above_hull_meV_per_atom": 47}, "notes_on_the_results": {"notes": ["By their coarse meshes of k-points, the list's energies can be several meV off.", "The crystal's relaxation began in space group C2/m with 8 atoms in the primitive cell, and ended within 0.03 Å of the higher symmetry of space group P-31m.", "This is the lowest state found from 15 collinear starts. The list's distances and energies, per Mn, are from rougher runs with fewer k-points, on the structure relaxed from parallel spins. With the two compared states relaxed and with the full k-points, the best other state of short period whose large spins aren't parallel (spins opposed in none of the pairs at 6.30 Å and 2/3 at 6.39 Å) lies 17.9 meV per Mn higher. An order that turns over less often, as with two layers up and two down, or unevenly, as with one spin in four, lies closer to parallel spins, at +10.2 meV per Mn with the full k-points, but isn't counted as the best other state. The list leaves out further states, from +57 up.", "The electrons with a U may settle in several states, and this is the lowest that a search found in this cell.", "It is a half-metal, with its gap in the minority spin.", "The crystal comes out as a metal with its U, which suits insulators: a U favours moments, and an order of charges or orbitals that would open a gap can be missed.", "Spin–orbit coupling takes the ground state's density of states at the Fermi level from 0.52 to 0.30 per eV per atom. So large a change may come from a sharp peak, and is then unreliable.", "That build's U acts on slightly different orbitals, and its runs started from the ground state's moments, but not from its filling of the orbitals. Of the runs with and without the coupling, the DFT code warned, as it usually does for a metal with a U, that a state with another order of spins, orbitals or charges may be lower and have a gap.", "With spin–orbit coupling, Ir's spin density can point many ways within each atom, and r²SCAN has no unique form for that. The run with it takes the locally collinear form, which follows the spin's direction at each point. The gap and Ir's spin can depend strongly on that choice, and on the code. The projected form, which is the DFT code's default and takes only the spin along one axis, tends to give narrower gaps, and the multicollinear form wider ones. None is known to be the most accurate.", "The integral of the spin density's size, whatever its direction, is 5.37 μB per formula unit with the coupling and 5.29 without it."]}}